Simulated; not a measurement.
{"formula": "V2RuRh9", "space_group": "P4/mmm", "property": "orbital make-up of the electronic states", "method": {"name": "r²SCAN, with Löwdin's projections of the states", "program": "our DFT code", "known_error": "In our tests on 61 crystals, our DFT code and VASP agreed within 0.05 eV on a centre and 1 point on a share nine times in ten, but another choice of orbitals often changes a share by 10 to 60% of itself, and typically moves a centre by 0.1 eV, or by 0.3 for an early metal's d and 0.7 for a metal's p."}, "notes": ["Our DFT code projects the states on free atoms' orbitals, made orthogonal by Löwdin's method, and our own script averages over energy, so counts and shares are approximate.", "A shell's centre is the mean energy of the middle 80% of its filled states, over all its element's atoms, and its marks are the means around their 10% and 90% points. Its count includes its share of the bonds, so a formally empty shell has one too.", "Energies are from the Fermi level, and states are counted down to −12 eV, or −17 for V 3d. A shell may have gaps between its marks, so its centre is a mean and needn't be a level. Weight in a distant band can pull a mark far out, and the centre too.", "Densities of states are of both spins, and are converged to about 5%, except beside narrow peaks and in dips. Those at the Fermi level are averaged over about 0.1 eV, so beside a steep edge they take in its tail.", "The rest of the states lies in shells that aren't named, such as most elements' outer s, or in no orbital, as between the atoms. Most metals' empty p shells aren't projected on, so their neighbours' counts and shares take in part of that weight.", "The remaining notes are on the crystal's structure and ground state.", "r²SCAN can give a metal moments that are too large, or that the real one lacks, and can choose the wrong order."], "caution": "The crystal's structure or ground state is in some doubt; see the notes after the results.", "values": {"filled_shells": {"V 3d": {"electrons_per_atom": 3.7, "centre_eV": -2.45, "lower_mark_eV": -5.2, "upper_mark_eV": -0.5}, "Ru 4d": {"electrons_per_atom": 7.1, "centre_eV": -3.04, "lower_mark_eV": -5.6, "upper_mark_eV": -0.5}, "Rh 4d": {"electrons_per_atom": 8.2, "centre_eV": -3.24, "lower_mark_eV": -5.5, "upper_mark_eV": -1.0}}, "states_at_the_fermi_level_per_eV_per_atom": 0.78, "mean_states_per_eV_per_atom_in_ranges_from_the_fermi_level": {"−1.5 to 0 eV": 1.09, "−0.3 to 0 eV": 0.81, "0 to 0.3 eV": 0.89, "0 to 1.5 eV": 1.3}, "shares_at_the_fermi_level_percent": {"Rh 4d": 60, "V 3d": 17, "Ru 4d": 16, "the rest": 7}, "states_at_the_fermi_level_per_eV_per_atom_of_its_element": {"V 3d": 0.8, "Ru 4d": 1.5, "Rh 4d": 0.63}}, "structure": {"cell": {"a": 3.781, "c": 11.361}, "sites": [["V", "2g", 0, 0, 0.3351], ["Ru", "1a", 0, 0, 0], ["Rh", "1c", 0.5, 0.5, 0], ["Rh", "2e", 0, 0.5, 0.5], ["Rh", "2h", 0.5, 0.5, 0.3339], ["Rh", "4i", 0, 0.5, 0.1692]], "relaxed_in": "r²SCAN", "starting_structure": "a calculated one from the Alexandria database"}, "ground_state": {"method": "r²SCAN", "program": "our DFT code", "energy_above_hull_meV_per_atom": 39, "magnetic_order": "antiferromagnetic"}, "notes_on_the_results": {"notes": ["Within 1.5 eV of the Fermi level the density of states, per eV and atom and averaged over about 0.1 eV, is highest (1.61) at +0.70 eV. Within 1.5 eV of the Fermi level it is lowest (0.78) at the Fermi level.", "The remaining notes are on the crystal's structure and ground state.", "The ground state leaves out spin–orbit coupling, which is strong on Ru, and can change or remove the moments, and with them the order and any gap."]}, "run_times": {"this_property": ["Our DFT code, r²SCAN single point with density of states (24 atoms, 7×7×7 k-mesh, 13×13×13 k-mesh for the density of states, spin-polarised): 4.1 min on 16 vCPUs (Intel Xeon)."]}}